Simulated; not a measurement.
{"formula": "Cu2Ti3W(PO4)6", "space_group": "P1", "property": "refractive index and optical absorption", "method": {"name": "r²SCAN+U by independent particles, moved to HSE06's gap, without excitons, local fields, phonons or spin–orbit coupling", "program": "dft", "known_error": "We have no test on magnets, and in our tests on 54 other crystals with direct gaps over 1.2 eV, it missed the refractive index measured below the gap by 3% on average."}, "notes": ["In a magnet one shift for all transitions is crude, and those within an ion's own shell, which colour many such crystals, are missing. If p, d or f levels of W form a band edge, spin–orbit coupling mixes them, which can brighten a weak or forbidden transition, though not one that parity forbids, and can shrink the spread between polarisations.", "Spin–orbit coupling, which is left out, may change the gap and this spectrum.", "The onsets share the error of HSE06's gap. In our one test on a magnet of a 4d or 5d metal HSE06's gap was about 2 eV wider than the measured one, and in 44 magnetic insulators of 3d metals it missed by 0.7 eV on average.", "Coordinates of k are in the reciprocal axes of the conventional cell.", "The remaining notes are on the crystal's structure and ground state.", "r²SCAN binds monovalent Cu in oxides too weakly against divalent Cu and the metal, by about 0.1 eV for each Cu atom in our test against measurement. So it makes Cu₂O unstable against CuO and Cu, though the real one is stable.", "The gap in r²SCAN+U may be too narrow, but a U on Mo or W can also open a gap in a crystal that is really a metal.", "The magnetic orders were compared without spin–orbit coupling, which is strong on W, and can change which is lowest.", "r²SCAN+U can choose the wrong magnetic order, or give one to a crystal that really has none.", "With a U, an order of the d orbitals can distort a crystal far more than it really does."], "caution": "Some of these results are doubtful; see the notes after them.", "structure": {"cell": {"a": 8.637, "b": 8.64, "c": 8.705, "alpha": 60.25, "beta": 60.41, "gamma": 60.25}, "sites": [["Cu", "1a", 0, 0, 0], ["Cu", "1a", 0.267, 0.7408, 0.517], ["Ti", "1a", 0.2103, 0.4517, 0.932], ["Ti", "1a", 0.4946, 0.7382, 0.0797], ["Ti", "1a", 0.9793, 0.2539, 0.5822], ["W", "1a", 0.7028, 0.9651, 0.4257], ["P", "1a", 0.1068, 0.6304, 0.2577], ["P", "1a", 0.3111, 0.1418, 0.756], ["P", "1a", 0.3791, 0.0686, 0.256], ["P", "1a", 0.5961, 0.5649, 0.7554], ["P", "1a", 0.8114, 0.3593, 0.2534], ["P", "1a", 0.8829, 0.8548, 0.7579], ["O", "1a", 0.0519, 0.4795, 0.4442], ["O", "1a", 0.0764, 0.6928, 0.7606], ["O", "1a", 0.1255, 0.1452, 0.7609], ["O", "1a", 0.1583, 0.5766, 0.0924], ["O", "1a", 0.2124, 0.1169, 0.4248], ["O", "1a", 0.2692, 0.329, 0.7692], ["O", "1a", 0.2689, 0.6677, 0.2451], ["O", "1a", 0.3514, 0.2185, 0.0723], ["O", "1a", 0.36, 0.9733, 0.9255], ["O", "1a", 0.3961, 0.8752, 0.2671], ["O", "1a", 0.4284, 0.5379, 0.7668], ["O", "1a", 0.466, 0.1267, 0.573], ["O", "1a", 0.5545, 0.6065, 0.9266], ["O", "1a", 0.5661, 0.0463, 0.2561], ["O", "1a", 0.6257, 0.5209, 0.2441], ["O", "1a", 0.6359, 0.7305, 0.5765], ["O", "1a", 0.7249, 0.8037, 0.9377], ["O", "1a", 0.7677, 0.385, 0.7478], ["O", "1a", 0.8024, 0.1811, 0.264], ["O", "1a", 0.8449, 0.3245, 0.427], ["O", "1a", 0.853, 0.8824, 0.5859], ["O", "1a", 0.9028, 0.0299, 0.7394], ["O", "1a", 0.937, 0.8202, 0.2422], ["O", "1a", 0.9754, 0.4061, 0.0777]], "relaxed_in": "r²SCAN+U (U = 1.4 eV on Ti and 3 eV on W)", "starting_structure": "a calculated one from the Materials Project"}, "values": {"refractive_index_at_long_wavelengths": 1.96, "electronic_permittivity": 3.85, "refractive_index_at_589_nm": 1.95, "refractive_index_at_589_nm_by_polarisation": {"at 17° from b": 1.85, "at 13° from a": 1.91, "nearly perpendicular to the ab plane": 2.08}, "birefringence_at_long_wavelengths": 0.076, "birefringence_at_589_nm": 0.227, "abbe_number": null, "onset_of_direct_absorption_at_1_per_μm_eV": 1.54, "onset_above_band_gap_eV": 0.06, "onset_of_direct_absorption_at_10_per_μm_eV": 2.02, "direct_absorption_at_589_nm_per_μm": 10, "efficiency_of_an_ideal_solar_cell_0.5_μm_thick_by_direct_absorption_percent": 27.3}, "ground_state": {"method": "r²SCAN+U", "program": "dft", "energy_above_hull_meV_per_atom": 42, "magnetic_order": "ferromagnetic", "kind_of_order_is_decided_in_this_method": false}, "notes_on_the_results": {"notes": ["Every transition is moved up by 0.40 eV, which makes the least direct gap 1.52 eV, as in HSE06. The band gap in HSE06 is 1.48 eV, and without phonons nothing is absorbed between the two.", "The transition across r²SCAN+U's least direct gap, at a point near k = (0.01, 0.2, −0.18), is forbidden or nearly so: its Kane energy 2|p|²/m is under 0.01 eV. No transition at that point up to 3.0 eV higher has a mean Kane energy of 1 eV.", "Some polarisation reaches 1 per μm at 1.52 eV, and at 1.62 eV all of them do, a spread of 0.10 eV. The first polarisation lies at 28° from b and the last at 56° from b, 84° apart.", "Up to 9 eV, the mean ε₂, smoothed by 0.1 eV, has peaks of 1.8 at 2.1 eV, 3.7 at 4.7 eV, 1.9 at 6.6 eV and 2.2 at 8.0 eV.", "Light of 589 nm lies above the direct gap, so the index there is the real part of a complex one, which we haven't tested and which can change fast with the wavelength. The mean index doesn't rise from 656 nm to 486, where it is 2.15 and 1.74, so it has no Abbe number.", "Sunlight (AM1.5G) offers 29.8 mA/cm² above the band gap of 1.48 eV, of which a film 500 nm thick on a mirror, with no reflection at its front, absorbs 25.2. With only the radiative loss of a perfect absorber with that gap, a film's efficiency would be 27.3%.", "HSE06 can hold up moments and open a false gap in a compound of a 4d or 5d metal that is really a metal, as many ruthenates and molybdates are.", "The remaining notes are on the crystal's structure and ground state.", "The crystal's relaxation moved far from the starting structure.", "The crystal's relaxation began in space group R3 with 36 atoms in the primitive cell, and didn't keep that symmetry.", "The magnetic order is undecided, since the lowest states are too close to rank with confidence. The spins lie 8.6 Å or more apart and hardly couple, so they would be paramagnetic at all but the lowest temperatures."]}, "run_times": {"this_property": ["HSE06 single point with band energies, 2 runs (36 atoms, 3×3×3 k-mesh, bands at 11 k-points, spin-polarised): 1.8 to 2.2 min each on 32 vCPUs (AMD EPYC).", "PBEsol+U single point, 2 runs (36 atoms, 8 k-points, spin-polarised): 26 to 30 s each on 4 vCPUs (AMD EPYC).", "PBEsol+U search for the lowest filling of the orbitals (36 atoms, 8 k-points, spin-polarised, light settings): 4.6 min on 4 vCPUs (AMD EPYC).", "r²SCAN+U single point with independent-particle optics (36 atoms, 120 k-points, 60-point k-mesh for the optics, 254 bands, k·p interpolation between the k-points, spin-polarised): 4.7 min on 16 vCPUs (AMD EPYC).", "r²SCAN+U single point with independent-particle optics (36 atoms, 120 k-points, 1 k-point for the optics, 66 empty bands, spin-polarised): 7.2 min on 16 vCPUs (AMD EPYC).", "Together these used 5.7 vCPU-hours."]}}